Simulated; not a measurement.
{"title": "P in place of As, by its depth in InAs(110)", "sort": "surface segregation", "process": "epitaxy on InAs from the vapour, or its doping, pretreatment or contamination", "equation": "P (deep) + As (shallow) → P (shallow) + As (deep)", "surface": "InAs(110): unreconstructed, and the face of cleavage rather than the usual one of growth. It is clean.", "series": [{"series": "surface segregation, as the crystal changes (dopant: P; its sublattice: anion sites; face: (110); cover: none)", "what_changes": "the crystal", "here": "InAs"}, {"series": "surface segregation, as the dopant changes (its sublattice: anion sites; crystal: InAs; face: (110); cover: none)", "what_changes": "the dopant", "here": "P"}, {"series": "surface segregation, as the face changes (dopant: P; its sublattice: anion sites; crystal: InAs; cover: none)", "what_changes": "the face", "here": "(110)"}], "method": {"slab": "The slab has 9 atomic layers, and was built at the bulk's r²SCAN+rVV10 lattice constants. Its lowest layer is held, as is the underside's ending of H. The top's reconstruction and cover were chosen, and weren't tested against others. The dopant was relaxed from the lattice's sites. No other form, such as an interstitial, was searched for. For this record DFT relaxed all but the 24 held atoms of the slab's 120 (In₅₄As₅₃PH₁₂), in a periodic cell of 12.90 by 12.17 Å at 90° (1.57 nm²) that is 32.5 Å high.", "dft": "Plane-wave PAW DFT in our DFT code, with a cutoff of 510 eV (around which the plane waves fade out), a 2×2 mesh of k-points shifted from Γ by 0.5 and 0.5 of a step, Gaussian smearing of 0.02 eV and a dipole correction. Structures were converged on r²SCAN+rVV10's own forces, to 0.03 eV/Å unless a doubt says otherwise, by our optimiser, in which a learned potential only chooses the next point. Each energy is then a single point with a search for lower electronic states, magnetic ones included. The values in HSE06-D3(BJ), rev-vdW-DF2, RPBE and ωB97M-V are such single points on r²SCAN+rVV10's structures, and not those methods' own minima or saddles. RPBE has no dispersion term, so can put a state that dispersion binds, as it does a large adsorbed molecule, far too high.", "search": "Each slab was relaxed by DFT from the built lattice, with no search for rebuilt forms, so a lower form may exist."}, "known_errors": ["This sort of step missed our check against measurements. Against 6 measured segregation enthalpies on Si(001) and Ge(001), r²SCAN+rVV10 was off by 0.29 eV on average (53% of their mean size), and too low in 4. On the same structures the error was 0.30 eV (53%) in HSE06-D3(BJ), 0.26 eV (47%) in rev-vdW-DF2, 0.28 eV (51%) in RPBE. Of 9 differences over 0.3 eV between those cases, r²SCAN+rVV10 had the right sign in 8, and was off by 0.39 eV (72%) on average. The references are all one laboratory's, from growth that may not have reached equilibrium, and no compound was checked.", "On our structures, mostly of non-metals, VASP's single points repeated 133 of r²SCAN+rVV10's barriers to 0.008 eV on average (1% of their mean size), and 159 reaction energies to 0.012 eV (1%). A finer k-mesh moved such values by under 0.01 eV on average (under 1%), and by 0.17 eV at most.", "Segregation energies can depend more on the k-mesh than that average, where the dopant gives a carrier. A dopant can also give its carrier to the surface's own states, and its energy then needn't have levelled off by the deep reference's layer.", "Energies are electronic ones, extrapolated to no smearing, with no zero-point, thermal or entropy terms and no spin–orbit coupling. They hold for this slab and coverage, and the slab's size wasn't varied for this case."], "values": [{"quantity": "segregation energy to the top atomic layer", "definition": "The neutral slab's energy with the P atom there, less that with it in the sixth atomic layer, so it's negative where the shallower site is favoured. There is one P atom to 157 Å² of the face, so neither state is the dilute bulk's.", "eV": {"r²SCAN+rVV10": 0.18, "HSE06-D3(BJ)": 0.16, "rev-vdW-DF2": 0.21, "RPBE": 0.21, "ωB97M-V": 0.17}, "agreement": "The slab's 4 methods with dispersion agree on the sign, and span 0.05 eV, or 28% of r²SCAN+rVV10's value. RPBE, without dispersion, has the same sign as r²SCAN+rVV10."}, {"quantity": "segregation energy to the second atomic layer", "definition": "As for the value before, at this site.", "eV": {"r²SCAN+rVV10": 0.0, "HSE06-D3(BJ)": -0.01, "rev-vdW-DF2": 0.01, "RPBE": 0.0, "ωB97M-V": 0.0}, "agreement": "The slab's 4 methods with dispersion lie on both sides of zero, and span 0.02 eV."}, {"quantity": "segregation energy to the third atomic layer", "definition": "As for the value before, at this site.", "eV": {"r²SCAN+rVV10": 0.03, "HSE06-D3(BJ)": 0.03, "rev-vdW-DF2": 0.03, "RPBE": 0.03, "ωB97M-V": 0.03}, "agreement": "The slab's 4 methods with dispersion agree on the sign, and span 0.00 eV."}, {"quantity": "segregation energy to the fourth atomic layer", "definition": "As for the value before, at this site.", "eV": {"r²SCAN+rVV10": 0.0, "HSE06-D3(BJ)": 0.0, "rev-vdW-DF2": 0.0, "RPBE": 0.0, "ωB97M-V": 0.0}, "agreement": "The slab's 4 methods with dispersion span 0.00 eV."}], "states": {"about": "All of these are r²SCAN+rVV10's, unless a key names another method. An atom's number is its place in the cell, and a bonded neighbour is any atom within about 1.3 times the sum of the covalent radii, which at a saddle can be a mere contact. A slab's gap and edges are those of the whole thin slab at its k-points, surface states and underside included, so they aren't the material's own. Those points omit Γ, so they can overstate even the slab's gap, and serve only to compare states. The dipole is the whole cell's, and is positive where its positive end is on top.", "each": [{"state": "P in the top atomic layer", "formula": "In₅₄As₅₃PH₁₂", "forms_relaxed_by_dft": 1, "bonded_neighbours_Å": {"P4": "In7 2.53, In8 2.53, In16 2.56"}, "bader_charges_e": {"P4": -0.83}, "gap_eV": {"r²SCAN+rVV10": 1.56, "HSE06-D3(BJ)": 1.88}, "band_edges_from_the_vacuum_eV": {"r²SCAN+rVV10": {"highest_filled": -5.27, "lowest_empty": -3.7}, "HSE06-D3(BJ)": {"highest_filled": -5.41, "lowest_empty": -3.53}}, "dipole_e_Å": 0.09, "positions_Å": "P4 2.15 4.29 24.76; In7 0.03 5.51 24.13; In8 4.27 5.51 24.13; In16 2.15 2.95 22.58"}, {"state": "P in the second atomic layer", "formula": "In₅₄As₅₃PH₁₂", "forms_relaxed_by_dft": 1, "bonded_neighbours_Å": {"P20": "In8 2.53, In23 2.58, In22 2.58, In32 2.58"}, "bader_charges_e": {"P20": -0.95}, "gap_eV": {"r²SCAN+rVV10": 1.57, "HSE06-D3(BJ)": 1.89}, "band_edges_from_the_vacuum_eV": {"r²SCAN+rVV10": {"highest_filled": -5.27, "lowest_empty": -3.7}, "HSE06-D3(BJ)": {"highest_filled": -5.41, "lowest_empty": -3.52}}, "dipole_e_Å": 0.1, "positions_Å": "In8 4.30 5.61 24.07; P20 4.30 7.51 22.40; In22 2.20 8.99 22.55; In23 6.40 8.99 22.55; In32 4.30 6.00 20.31"}, {"state": "P in the third atomic layer", "formula": "In₅₄As₅₃PH₁₂", "forms_relaxed_by_dft": 1, "bonded_neighbours_Å": {"P28": "In40 2.57, In31 2.58, In32 2.58, In16 2.60"}, "bader_charges_e": {"P28": -0.96}, "gap_eV": {"r²SCAN+rVV10": 1.57, "HSE06-D3(BJ)": 1.89}, "band_edges_from_the_vacuum_eV": {"r²SCAN+rVV10": {"highest_filled": -5.27, "lowest_empty": -3.69}, "HSE06-D3(BJ)": {"highest_filled": -5.4, "lowest_empty": -3.51}}, "dipole_e_Å": 0.1, "positions_Å": "In16 2.15 2.99 22.49; P28 2.15 4.44 20.33; In31 0.05 5.93 20.28; In32 4.26 5.93 20.28; In40 2.15 2.97 18.23"}, {"state": "P in the fourth atomic layer", "formula": "In₅₄As₅₃PH₁₂", "forms_relaxed_by_dft": 1, "bonded_neighbours_Å": {"P44": "In32 2.56, In56 2.56, In47 2.57, In46 2.57"}, "bader_charges_e": {"P44": -0.95}, "gap_eV": {"r²SCAN+rVV10": 1.58, "HSE06-D3(BJ)": 1.89}, "band_edges_from_the_vacuum_eV": {"r²SCAN+rVV10": {"highest_filled": -5.27, "lowest_empty": -3.69}, "HSE06-D3(BJ)": {"highest_filled": -5.41, "lowest_empty": -3.51}}, "dipole_e_Å": 0.1, "positions_Å": "In32 4.30 6.00 20.22; P44 4.30 7.50 18.15; In46 2.20 8.98 18.18; In47 6.40 8.98 18.18; In56 4.30 6.00 16.06"}, {"state": "P in the sixth atomic layer", "formula": "In₅₄As₅₃PH₁₂", "forms_relaxed_by_dft": 1, "bonded_neighbours_Å": {"P68": "In80 2.56, In56 2.56, In71 2.57, In70 2.57"}, "bader_charges_e": {"P68": -0.95}, "gap_eV": {"r²SCAN+rVV10": 1.58, "HSE06-D3(BJ)": 1.89}, "band_edges_from_the_vacuum_eV": {"r²SCAN+rVV10": {"highest_filled": -5.27, "lowest_empty": -3.69}, "HSE06-D3(BJ)": {"highest_filled": -5.41, "lowest_empty": -3.51}}, "dipole_e_Å": 0.1, "positions_Å": "In56 4.30 6.00 15.95; P68 4.30 7.49 13.86; In70 2.20 8.97 13.85; In71 6.40 8.97 13.85; In80 4.30 6.00 11.78"}]}, "run_times": ["r²SCAN+rVV10 relaxation in our DFT code, with the learned potential PET-MAD choosing the steps, 5 runs (120 atoms): 223 to 456 s each on 16 vCPUs (AMD EPYC, Intel Xeon).", "r²SCAN+rVV10 single point in our DFT code, with a search for lower electronic states, 5 runs (120 atoms): 274 to 472 s each on 16 vCPUs (AMD EPYC, Intel Xeon).", "rev-vdW-DF2 single point in our DFT code, with a search for lower electronic states, 5 runs (120 atoms): 172 to 290 s each on 16 vCPUs (AMD EPYC, Intel Xeon).", "RPBE single point in our DFT code, with a search for lower electronic states, 5 runs (120 atoms): 151 to 319 s each on 16 vCPUs (AMD EPYC, Intel Xeon).", "HSE06-D3(BJ) single point in our DFT code, with a search for lower electronic states, 5 runs (120 atoms): 42 to 51 s each on one H100.", "ωB97M-V single point in our DFT code, with a search for lower electronic states, 5 runs (120 atoms): 137 to 150 s each on one H100."]}